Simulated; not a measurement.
{"formula": "MnPtZn2", "space_group": "I4/mmm", "property": "magnetic moments under pressure", "method": {"name": "r²SCAN, from cells of slightly less and more volume with the shape and atoms relaxed, at 0 K", "program": "dft", "known_error": "In our tests of r²SCAN on three strongly magnetic metals, the net moment's fall with pressure was within 12% of the measured one in two of them, but three times too small in YFe₂, and in 29 crystals whose d ln m/d ln V was 1 or more, another meta-GGA found no magnetic order in half, and typically differed by a factor of two in the rest."}, "notes": ["The values leave out spin–orbit coupling.", "The remaining notes are on the crystal's structure and ground state.", "r²SCAN can give a metal moments that are too large, or that the real one lacks, and can choose the wrong order."], "caution": "The crystal's structure or ground state is in some doubt; see the notes after the results.", "structure": {"cell": {"a": 3.856, "c": 7.634}, "sites": [["Mn", "2a", 0, 0, 0], ["Pt", "2b", 0, 0, 0.5], ["Zn", "4d", 0, 0.5, 0.25]], "relaxed_in": "r²SCAN", "starting_structure": "a calculated one from the Open Quantum Materials Database"}, "values": {"log_moment_slope_with_log_volume": 0.42, "hydrostatic_bulk_modulus_GPa": 144}, "ground_state": {"method": "r²SCAN", "program": "dft", "energy_above_hull_meV_per_atom": 0, "magnetic_order": "antiferromagnetic"}, "notes_on_the_results": {"notes": ["With 2% less and more volume (steps of 0.02 in ln V), and the shape and atoms relaxed, in the same magnetic order, the pressure changes by +3.02 and −2.74 GPa, which is a bulk modulus of 144 GPa. Each 1% of volume changes a by 0.28% and c by 0.44%.", "The integral of the spin density's size, which is 1.12 μB per atom, changes by −0.84% when squeezed and by +0.82% when stretched, so d ln m/d ln V is 0.42.", "The remaining notes are on the crystal's structure and ground state.", "In its magnetic order, a distortion strains the crystal by up to 1.8%, which is averaged out in the structure that is given."]}, "run_times": {"this_property": ["r²SCAN relaxation in a fixed cell, 9 runs (8 atoms, 882 k-points, spin-polarised): from 17 s (1 step) to 43 s (3 steps) on 16 vCPUs, summing to 3.5 min."]}}